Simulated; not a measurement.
{"formula": "YbMgGa4", "space_group": "P-6m2", "property": "electric field gradients and quadrupole couplings", "method": {"name": "r²SCAN", "program": "dft", "known_error": "In our tests on 74 crystals, 83 quadrupole couplings of various elements lay typically 10% from the measured ones, and within 25% four times in five, though small ones can be far off."}, "notes": ["The gradients are for atoms at rest. Vzz is the tensor's principal value of largest size. A coupling is the size of eQVzz/h, for the isotope's tabulated quadrupole moment Q (Stone, IAEA, INDC(NDS)-0833, 2021). A site's number counts its element's sites in the structure's order.", "Spin–orbit coupling is left out, which can move the gradients at and beside Yb. In our tests it moved some heavy elements' by next to nothing, and Bi's in Bi₂Se₃ by over half.", "The remaining notes are on the crystal's structure and ground state.", "r²SCAN binds trivalent Yb too weakly, by about 0.6 eV for each Yb atom beyond its usual error, and divalent YbCl₂ by 0.4, in our tests against measurement. It also puts Yb's filled 4f levels too high, which narrows the gap of a compound of divalent Yb or closes it."], "caution": "Some of these results are doubtful; see the notes after them.", "values": {"sites": {"Yb": {"Vzz_1e21_V_per_m2": null}, "Mg": {"Vzz_1e21_V_per_m2": -0.39, "asymmetry": 0.0, "isotope": "25Mg", "quadrupole_coupling_size_MHz": 1.87, "highest_NQR_line_MHz": 0.56}, "Ga1": {"Vzz_1e21_V_per_m2": 5.34, "asymmetry": 0.0, "Vzz_axis": "along c", "isotope": "69Ga", "quadrupole_coupling_size_MHz": 22.1, "highest_NQR_line_MHz": 11.0}, "Ga2": {"Vzz_1e21_V_per_m2": 1.35, "asymmetry": 0.0, "Vzz_axis": "along c (towards a neighbouring Ga)", "isotope": "69Ga", "quadrupole_coupling_size_MHz": 5.59, "highest_NQR_line_MHz": 2.8}}}, "structure": {"cell": {"a": 4.352, "c": 6.931}, "sites": [["Yb", "1a", 0, 0, 0], ["Mg", "1b", 0, 0, 0.5], ["Ga", "2h", "1/3", "2/3", 0.2118], ["Ga", "2i", "2/3", "1/3", 0.3027]], "relaxed_in": "r²SCAN", "starting_structure": "a calculated one from the Open Quantum Materials Database"}, "ground_state": {"method": "r²SCAN", "program": "dft", "energy_above_hull_meV_per_atom": 0, "magnetic_order": "none"}, "notes_on_the_results": {"notes": ["In 10²¹ V/m², Vzz comes out as +2.7 (asymmetry 0.00) at Yb. That isn't given as a value, since the f shell may be partly filled, and this calculation can't be relied on for which of its orbitals are filled.", "By Löwdin's projections, Ga1's p orbital along the axis of Vzz holds 0.66 electrons, and the two across it 0.77 each on average; Ga2's p orbital along the axis of Vzz holds 0.80 electrons, and the two across it 0.85 each on average. These counts move charge from anions to cations, so they compare only between sites with like neighbours, and to about 0.03 electron. In our tests an imbalance of under 0.2 electron followed the gradient poorly.", "At Mg, a coarser mesh of k-points may change the gradient by up to a quarter, or by 0.04 × 10²¹ V/m² where it is small."]}, "run_times": {"this_property": ["r²SCAN single point with electric field gradients (6 atoms, 4,332 k-points): 27 s on 16 vCPUs (AMD EPYC).", "r²SCAN single point with electric field gradients (6 atoms, 2,025 k-points): 36 s on 4 vCPUs (AMD EPYC).", "r²SCAN single point (6 atoms, 1,008 k-points): 32 s on 4 vCPUs (AMD EPYC).", "Together these used 12 vCPU-minutes."]}}